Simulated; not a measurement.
{"formula": "Na2S2O6", "space_group": "P-31m", "property": "orbital make-up of the electronic states", "method": {"name": "r²SCAN, with Löwdin's projections of the states", "program": "our DFT code", "known_error": "In our tests on 61 crystals, our DFT code and VASP agreed within 0.05 eV on a centre and 1 point on a share nine times in ten, but another choice of orbitals often changes a share by 10 to 60% of itself, and typically moves a centre by 0.1 eV, or by 0.3 for an early metal's d and 0.7 for a metal's p."}, "notes": ["Our DFT code projects the states on free atoms' orbitals, made orthogonal by Löwdin's method, and our own script averages over energy, so counts and shares are approximate.", "A shell's centre is the mean energy of the middle 80% of its filled states, over all its element's atoms, and its marks are the means around their 10% and 90% points. Its count includes its share of the bonds, so a formally empty shell has one too.", "Energies are from the valence-band top, and states are counted down to −12 eV. A shell may have gaps between its marks, so its centre is a mean and needn't be a level. Weight in a distant band can pull a mark far out, and the centre too.", "The shares of the highest filled and the lowest empty state are means over any states that are degenerate with them. Those within 0.3 eV can differ, since a flatter band nearby can outweigh that state.", "The remaining notes are on the crystal's structure and ground state.", "The gap in r²SCAN is typically 20 to 30% too narrow, by our tests."], "caution": "Some of these results are doubtful; see the notes after them.", "values": {"filled_shells": {"S 3p": {"electrons_per_atom": 1.7, "centre_eV": -6.47, "lower_mark_eV": -11.0, "upper_mark_eV": -3.0}, "O 2p": {"electrons_per_atom": 4.9, "centre_eV": -2.87, "lower_mark_eV": -6.5, "upper_mark_eV": -0.6}}, "shares_within_0.3_eV_of_the_valence_band_top_percent": {"O 2p": 79, "S 3p": 7, "the rest": 14}, "shares_within_0.3_eV_of_the_conduction_band_bottom_percent": {"S 3p": 22, "O 2p": 17, "the rest": 61}, "shares_of_the_highest_filled_state_percent": {"O 2p": 79, "S 3p": 7, "the rest": 13}, "shares_of_the_lowest_empty_state_percent": {"S 3p": 21, "O 2p": 14, "the rest": 65}}, "structure": {"cell": {"a": 5.308, "c": 5.599}, "sites": [["Na", "2c", "1/3", "2/3", 0], ["S", "2e", 0, 0, 0.3071], ["O", "6k", 0.2662, 0, 0.2411]], "relaxed_in": "r²SCAN", "starting_structure": "a calculated one from the Alexandria database"}, "ground_state": {"method": "r²SCAN", "program": "our DFT code", "energy_above_hull_meV_per_atom": 61, "magnetic_order": "none"}, "notes_on_the_results": {"notes": ["What a shell has below the lowest energy that is counted, as in the 2s bands of N, O and F, is left out, so its count can be short. That limit may run through a band here, so the marks and centres of S 3p may depend on it.", "The rest of the states lies in shells that aren't named, such as most elements' outer s, or in no orbital, as between the atoms. At the conduction-band bottom it is so large that the named shells are a poor description. Most metals' empty p shells aren't projected on, so their neighbours' counts and shares take in part of that weight.", "The remaining notes are on the crystal's structure and ground state.", "Learned potentials relaxed some other structures of this formula and put them higher, and DFT didn't calculate them, so one may still be lower."]}, "run_times": {"this_property": ["Our DFT code, r²SCAN single point with density of states (10 atoms, 180 k-points, 1,440-point k-mesh for the density of states): 7 s on 16 vCPUs (Intel Xeon)."]}}